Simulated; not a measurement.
{"formula": "TiNi4Zn3", "space_group": "Pmma", "property": "plasma frequency and Fermi velocity", "method": {"name": "r²SCAN", "program": "The DFT code and BoltzTraP2 26.3.1", "known_error": "In our tests on 28 metals, its plasma frequencies missed the measured ones by 13% in the median and were mostly too high, most of all in the magnets Fe and FeSn, at 1.7 and 2.6 times the measured."}, "notes": ["BoltzTraP2 interpolated the bands from 1242 irreducible k-points. The sums over the Fermi surface are at 300 K, without spin–orbit coupling. The plasma frequency is Drude's, unscreened. All electrons are taken to have one mean free path λ, which isn't calculated. Correlations that make electrons heavier are left out."], "structure": {"cell": {"a": 8.348, "b": 5.389, "c": 4.246}, "sites": [["Ti", "2a", 0, 0, 0], ["Ni", "4h", 0, 0.2544, 0.5], ["Ni", "4k", 0.25, 0.2566, 0.0872], ["Zn", "2b", 0, 0.5, 0], ["Zn", "2e", 0.25, 0, 0.5708], ["Zn", "2f", 0.25, 0.5, 0.5827]], "relaxed_in": "r²SCAN", "starting_structure": "a calculated one from the Alexandria database"}, "values": {"plasma_frequency_eV": 3.5, "rms_fermi_velocity_1e5_m_per_s": 3.88, "resistivity_times_mean_free_path_1e-16_ohm_m2": 16.5, "lowest_plasma_frequency_eV": 2.36, "highest_plasma_frequency_eV": 4.05, "resistivity_times_mean_free_path_along_best_axis_1e-16_ohm_m2": 12.8, "resistivity_times_mean_free_path_along_worst_axis_1e-16_ohm_m2": 31.9}, "ground_state": {"method": "r²SCAN", "program": "dft", "energy_above_hull_meV_per_atom": 16, "magnetic_order": "none"}, "notes_on_the_results": {"notes": ["The plasma frequency is 4.05 eV along a, 3.85 along c and 2.36 along b, with a root mean square of 3.50. On their own k-mesh, these sums have 0.37 states per eV and atom at the Fermi level.", "The resistivity times λ is 12.8 × 10⁻¹⁶ Ω m² along a, 13.7 along c and 31.9 along b, with a harmonic mean of 16.5."]}, "run_times": {"this_property": ["r²SCAN single point with band energies, 7 runs (16 atoms, 240 k-points): from 24 s (bands at 80 k-points) to 1.9 min (bands at 320 k-points) on 4 vCPUs, summing to 9.1 min.", "r²SCAN single point with band energies (16 atoms, 240 k-points, bands at 621 k-points): 22 s on 16 vCPUs (AMD EPYC).", "BoltzTraP2, band interpolation and Boltzmann transport, 4 runs (16 atoms, 8 bands): from 3 s (80 irreducible k-points) to 12 s (1,242 irreducible k-points) on 4 vCPUs (Intel Xeon), summing to 22 s.", "Together these used 44 vCPU-minutes."]}}